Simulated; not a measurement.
{"film": "amorphous In–Ga–Zn oxide (In:Ga:Zn = 1:4:1)", "atoms_in_a_cell": {"In": 12, "Ga": 48, "Zn": 12, "O": 102}, "method": "Plane-wave PAW calculations in our DFT code, on periodic amorphous cells of about 72 metal atoms, which a learned potential quenched and r²SCAN relaxed. The other methods are single points there, and the nuclei are at rest. DD-PBE0 has 1/ε∞ of exact exchange, and HISS is a double range-separated hybrid. DD-RSH-CAM has Thomas and Fermi's range here, counting the d shells, which isn't fitted to ε(q) as the published method's is. In the gaps that share is 0.294 and that range 1.29 Å⁻¹, while for ε∞ DD-PBE0's share is 1.11 over r²SCAN's ε∞ of the cell. The structures are from the one k-point (¼, ¼, ¼), and the levels and masses from a 2×2×2 mesh that includes Γ. Permittivities are by perturbation theory, with the field on a shifted 2×2×2 mesh. The middle of the smooth cutoff is at 540 eV, or 510 in the hybrids and 570 in TASK, and the ageing's trials were at 330.", "film's_making": "The film is modelled by 8 cubic, periodic and stoichiometric cells of 174 atoms, with no surface and no hydrogen of their own. A learned potential cooled each from a melt, at 10 K/ps from 1,900 to 700 K, at no pressure. r²SCAN relaxed the cells to zero pressure, though a cube keeps a shear stress of about 1 GPa, and aged them: it put a vacancy (neutral, and +2) or a proton at each O, or a hydride beside each metal atom, relaxed, undid that and relaxed again, and kept any form that was over 0.04 eV lower with no O–O or metal–metal bond. A wider search can still find lower ones. A sputtered or ALD film isn't made so, and its structure may differ.", "definitions": "The gap is from the highest filled level to the lowest empty one. The former is a localised tail state, so it isn't a Tauc gap. An edge's zero is the electrostatic potential within 0.5 Å of the O nuclei, less the free atom's, as a mean. It depends on the PAW datasets, so only changes between films in one method mean anything. Those aren't band offsets, since the zero moves with O's neighbours, as a core level does. The mass is the mean of three at the conduction band's minimum, with no carriers. The ions' part is harmonic and at fixed strain, and one soft mode can raise it greatly, so a film's is its cells' median. A metal atom is bonded to each O within 2.65 Å for In, 2.4 for Ga and 2.5 for Zn. The number of atoms that a state is spread over is the inverse of the sum of their shares' squares. Bragg strength is the mean of the three largest |⟨exp(ik·r)⟩|², and crystal-like atoms are counted by Steinhardt's q₆, each for the more ordered of the cations and the anions. A cell that passed 0.35 or 25% was dropped.", "known_errors": "In one cell of InGaZnO₄, Γ alone gave gaps within 0.05 eV (1.1%) of this mesh's in r²SCAN, TASK, HSE06, PBE0, DD-RSH-CAM and G₀W₀, and finer meshes raised r²SCAN's ε∞ by 0.4%. G₀W₀'s gap there, at Γ, was 21% wider from HSE06 than from r²SCAN. Before any ageing, eight cells of InGaZnO₄ that were three times as large had mean gaps at Γ 11 ± 4% narrower in r²SCAN and 7 ± 2% in HSE06 than eight of this size (with standard errors). So the gap isn't converged in size, probably since a larger cell holds a deeper tail state. In r²SCAN those cells were 1.3 ± 0.8% denser, and their mean bonds 0.1 to 0.2% longer. For ten cells drawn at random across the films, r²SCAN in VASP (at 600 eV, with its own PAW datasets) gave gaps at Γ 1.2 to 2.7% narrower than our DFT code's, and pressures of 0.8 to 1.1 GPa, which our DFT code's stiffnesses turn into 0.8 to 1.2% more volume. With harder datasets, at 750 eV and Γ alone, one of them had −0.6 GPa.", "lab_check": "Against measured films, r²SCAN's densities of InGaZnO₄, In₂O₃ and Ga₂O₃ were 2.3% off and the peaks of six bond lengths 0.9% (root mean squares), within our bars of 5 and 2%. Ten measured gaps, of eight compositions from In:Ga:Zn 1:0:1 to Ga₂O₃, were compared with the nearest of ours. On average HSE06's were 21% too narrow, which misses our bar of 15%, r²SCAN's 56%, TASK's 25% and those of G₀W₀ on r²SCAN 6%, while HISS's were 8% too wide, DD-PBE0's 9% and DD-RSH-CAM's 34%. A measured gap is an extrapolated onset, which leaves out the tail states that set these. HSE06's changes with composition were off by 18% of the measured changes (0.14 eV), within our bar of 50%. With no bar set, for InGaZnO₄ and Ga₂O₃ the root of DD-PBE0's ε∞ was 3 to 5% under the refractive index at 620 to 980 nm, and that ε∞ with the ions' part was 1 and 10% over the static permittivity. The masses and edges weren't checked.", "cell": 6, "structure_in_r²SCAN": {"cube's_side_Å": 13.0809, "positions_Å": ["In 2.585 3.369 8.301", "In 12.589 2.165 6.864", "In 7.247 10.725 10.918", "In 6.799 1.735 1.540", "In 11.046 8.034 12.647", "In 11.367 1.263 9.812", "In 7.414 6.159 8.629", "In 4.497 8.659 5.247", "In 4.546 10.413 12.292", "In 5.014 8.715 8.958", "In 3.070 3.730 11.966", "In 10.860 5.409 10.486", "Ga 11.320 12.137 1.470", "Ga 4.958 7.941 1.783", "Ga 12.861 2.301 2.424", "Ga 4.646 2.959 5.584", "Ga 8.990 0.147 12.609", "Ga 10.945 5.042 2.207", "Ga 0.162 5.567 7.628", "Ga 0.230 10.271 6.197", "Ga 9.431 9.100 10.024", "Ga 1.618 13.013 7.775", "Ga 3.182 6.300 9.749", "Ga 6.633 1.553 8.481", "Ga 1.118 7.507 5.107", "Ga 4.621 5.761 6.781", "Ga 3.502 10.517 2.394", "Ga 8.559 5.609 12.794", "Ga 7.643 8.700 6.574", "Ga 8.197 11.701 7.893", "Ga 7.414 8.938 3.373", "Ga 5.694 6.277 11.503", "Ga 1.719 0.812 10.489", "Ga 0.045 13.038 4.871", "Ga 0.323 7.285 2.244", "Ga 4.836 0.232 6.649", "Ga 12.937 2.781 12.277", "Ga 9.723 2.854 12.055", "Ga 10.252 9.080 2.179", "Ga 9.880 1.998 2.163", "Ga 3.508 5.772 3.721", "Ga 9.774 0.337 5.773", "Ga 3.278 10.744 7.606", "Ga 1.242 10.991 0.243", "Ga 7.433 4.714 5.546", "Ga 11.421 12.082 8.123", "Ga 4.917 4.707 1.109", "Ga 4.411 0.261 3.780", "Ga 0.478 7.168 10.208", "Ga 11.475 11.269 11.457", "Ga 2.842 3.007 2.659", "Ga 10.193 6.791 7.654", "Ga 10.924 4.738 5.456", "Ga 9.233 2.959 7.438", "Ga 1.502 10.394 10.359", "Ga 1.904 13.051 2.333", "Ga 7.076 11.522 4.983", "Ga 5.938 0.554 11.520", "Ga 0.515 5.855 12.955", "Ga 7.603 8.507 13.061", "Zn 0.781 4.566 4.579", "Zn 2.076 8.201 7.654", "Zn 6.570 11.429 1.386", "Zn 7.423 1.679 4.562", "Zn 8.908 12.168 2.800", "Zn 9.263 6.875 4.471", "Zn 7.103 3.500 10.427", "Zn 7.843 4.503 2.615", "Zn 2.621 8.042 12.589", "Zn 0.324 10.150 2.964", "Zn 12.165 8.989 8.347", "Zn 3.696 0.483 13.036", "O 9.812 6.527 11.833", "O 0.434 0.688 3.203", "O 2.128 12.604 0.584", "O 0.606 3.765 7.821", "O 1.907 9.927 1.702", "O 6.466 3.868 1.466", "O 9.761 12.581 7.436", "O 0.070 11.202 4.627", "O 11.511 5.928 6.754", "O 1.089 3.409 3.067", "O 6.085 0.829 3.271", "O 5.412 12.192 5.259", "O 9.400 5.638 8.888", "O 4.578 12.434 11.639", "O 6.096 1.855 10.242", "O 0.137 8.348 3.748", "O 7.215 10.789 3.260", "O 4.666 11.280 1.215", "O 10.562 12.203 12.821", "O 11.327 3.691 11.681", "O 8.724 1.787 6.099", "O 0.145 10.991 11.820", "O 2.732 1.703 11.734", "O 5.293 1.902 7.288", "O 6.786 10.186 12.933", "O 10.869 2.588 8.184", "O 1.741 6.312 3.565", "O 3.054 11.992 3.461", "O 4.396 8.418 0.137", "O 0.301 8.992 9.837", "O 7.849 2.951 8.611", "O 9.729 1.321 11.085", "O 7.922 12.843 1.187", "O 10.741 9.583 11.265", "O 4.725 9.745 7.043", "O 12.612 0.420 8.200", "O 9.205 8.559 3.590", "O 4.672 5.058 12.399", "O 10.287 10.873 2.362", "O 7.031 6.676 12.753", "O 7.584 12.713 11.497", "O 12.255 3.532 5.276", "O 0.042 1.608 10.877", "O 6.806 12.868 7.971", "O 1.016 4.217 12.328", "O 1.601 12.183 9.746", "O 4.571 7.345 10.561", "O 6.381 3.298 5.056", "O 4.306 9.033 3.175", "O 6.773 8.223 1.837", "O 11.819 10.579 7.280", "O 3.935 1.293 5.246", "O 8.989 7.426 6.372", "O 11.214 3.212 2.518", "O 2.009 6.770 11.215", "O 4.413 6.533 5.128", "O 6.623 8.579 5.018", "O 8.017 8.699 11.110", "O 3.347 3.740 1.065", "O 9.211 4.413 6.219", "O 8.478 12.731 4.632", "O 10.762 5.736 3.910", "O 3.281 1.252 2.445", "O 12.300 6.107 9.227", "O 5.488 1.440 0.003", "O 2.124 1.467 8.789", "O 8.438 4.090 11.726", "O 12.488 5.724 1.500", "O 2.491 8.602 5.738", "O 9.307 5.098 1.338", "O 11.522 0.659 5.483", "O 1.436 7.150 0.778", "O 7.779 5.696 4.070", "O 3.585 12.531 7.687", "O 4.543 6.179 2.211", "O 9.156 1.902 0.439", "O 9.306 8.523 0.680", "O 1.567 6.598 8.642", "O 10.586 0.382 2.515", "O 2.445 10.009 11.976", "O 6.972 8.153 8.206", "O 12.460 6.736 11.765", "O 3.770 4.128 6.769", "O 6.463 5.473 6.921", "O 3.727 3.934 3.994", "O 7.827 10.566 6.437", "O 12.778 1.820 0.691", "O 6.446 5.283 10.150", "O 10.412 8.278 8.728", "O 3.225 4.442 9.943", "O 8.613 10.650 9.320", "O 12.980 11.477 1.572", "O 1.082 0.822 6.142", "O 1.529 11.198 7.096", "O 11.868 8.436 1.483", "O 4.080 6.911 8.072", "O 8.334 2.517 2.975", "O 2.821 9.560 8.991", "O 1.008 5.865 5.977", "O 0.185 8.483 6.698", "O 11.112 12.186 9.936", "O 5.386 10.175 10.336"], "greatest_shear_stress_from_being_held_cubic_GPa": 1.1}, "network_in_r²SCAN": {"percent_of_atoms_by_their_number_of_bonds": {"In": {"4": 17, "5": 50, "6": 33}, "Ga": {"4": 75, "5": 23, "6": 2}, "Zn": {"4": 75, "5": 25}, "O": {"2": 2, "3": 84, "4": 14}}, "bonds'_quartiles_Å": {"In–O": [2.082, 2.133, 2.184], "Ga–O": [1.837, 1.861, 1.889], "Zn–O": [1.943, 1.987, 2.038]}, "percent_of_linked_polyhedra_that_share": {"a corner": 86, "an edge": 14, "a face": 0}, "radius_of_a_cell's_widest_void_to_the_nuclei_Å": 2.7, "Bragg_strength": 0.14, "percent_of_crystal-like_atoms": 2, "mean_Bader_charges_e": {"In": 1.96, "Ga": 1.96, "Zn": 1.34, "O": -1.31}}, "edge_states_in_HSE06": {"highest_filled": {"atoms_that_it_is_spread_over": 4, "percent_on": {"In": 2, "Ga": 2, "Zn": 8, "O": 88}}, "lowest_empty": {"atoms_that_it_is_spread_over": 143, "percent_on": {"In": 15, "Ga": 26, "Zn": 6, "O": 53}}}, "warnings_on_these_values": ["permittivities: soft_polar_mode"], "values": {"gap, in eV": {"r²SCAN": 1.68, "TASK": 2.74, "HSE06": 2.82, "HISS": 3.75, "DD-PBE0": 3.96, "DD-RSH-CAM": 4.71, "G₀W₀ on r²SCAN": 3.44}, "valence edge against a reference at the O atoms, in eV": {"r²SCAN": -9.98, "TASK": -10.44, "HSE06": -10.79, "HISS": -11.79, "DD-PBE0": -11.51, "DD-RSH-CAM": -12.28}, "conduction edge against a reference at the O atoms, in eV": {"r²SCAN": -8.3, "TASK": -7.7, "HSE06": -7.97, "HISS": -8.04, "DD-PBE0": -7.56, "DD-RSH-CAM": -7.56}, "electron's effective mass, in m₀": {"r²SCAN": 0.277, "TASK": 0.339, "HSE06": 0.298}, "optical permittivity ε∞": {"r²SCAN": 3.61, "DD-PBE0": 3.26}, "ions' part of the static permittivity": {"r²SCAN": 6.8}, "density, in g/cm³": {"r²SCAN": 5.3}, "mean In–O bond, in Å": {"r²SCAN": 2.149}, "mean Ga–O bond, in Å": {"r²SCAN": 1.881}, "mean Zn–O bond, in Å": {"r²SCAN": 2.01}, "mean number of bonds of In": {"r²SCAN": 5.17}, "mean number of bonds of Ga": {"r²SCAN": 4.27}, "mean number of bonds of Zn": {"r²SCAN": 4.25}, "mean number of bonds of O": {"r²SCAN": 3.12}}, "ageing_in_r²SCAN": {"trials": 560, "of_which_lowered_the_cell": 2, "lower_forms_taken": 2, "each_cell's_fall_in_energy_eV": [0.18], "like_trials_afterwards_at_random_sites": 24, "falls_of_over_0.04_eV_in_those": []}, "note_on_the_runs": "A run of the ageing, or of its test, holds dozens to hundreds of relaxations, of which only the longest gives the steps and atoms below. A figure in a warning there is one run's.", "run_times": ["anneals by molecular dynamics, and relaxations with a learned potential, and not DFT, 7 runs (174 atoms): 115 to 1,141 s each on one shared H100.", "r²SCAN relaxation of the atoms and the volume, in our DFT code (174 atoms): 39 s on 16 vCPUs (AMD EPYC).", "r²SCAN relaxations that age the cell, in our DFT code, 2 runs (173 atoms): 816 to 1,214 s each on one H200.", "r²SCAN relaxation of the atoms and the volume, in our DFT code, 2 runs (174 atoms): 9 to 15 s each on one H200.", "permittivities by perturbation theory, in r²SCAN and then DD-PBE0, in our DFT code (174 atoms): 183 s on one H200.", "single points in r²SCAN, TASK, HSE06, HISS, DD-PBE0, DD-RSH-CAM, with the search for lower states, in our DFT code (174 atoms): 207 s on one H200.", "G₀W₀ on r²SCAN, in our DFT code (174 atoms): 51 s on one H200.", "effective masses by perturbation theory, in r²SCAN, TASK and HSE06, in our DFT code (174 atoms): 23 s on one H200.", "r²SCAN relaxations that test the cell's ageing, in our DFT code (173 atoms): 107 s on one H200."]}